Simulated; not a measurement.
{"formula": "Y7InSe5", "space_group": "Cmcm", "property": "electric field gradients and quadrupole couplings", "method": {"name": "r²SCAN+rVV10", "program": "dft", "known_error": "In our tests on 74 crystals, 83 quadrupole couplings of various elements lay typically 10% from the measured ones, and within 25% four times in five, though small ones can be far off."}, "notes": ["The gradients are for atoms at rest. Vzz is the tensor's principal value of largest size. A coupling is the size of eQVzz/h, for the isotope's tabulated quadrupole moment Q (Stone, IAEA, INDC(NDS)-0833, 2021). A site's number counts its element's sites in the structure's order.", "Spin–orbit coupling is left out, which can move the gradients at and beside In. In our tests it moved some heavy elements' by next to nothing, and Bi's in Bi₂Se₃ by over half."], "values": {"sites": {"Y1": {"Vzz_1e21_V_per_m2": -3.69, "asymmetry": 0.22}, "Y2": {"Vzz_1e21_V_per_m2": 2.19, "asymmetry": 0.19}, "Y3": {"Vzz_1e21_V_per_m2": -1.51, "asymmetry": 0.01}, "Y4": {"Vzz_1e21_V_per_m2": -1.87, "asymmetry": 0.16}, "In": {"Vzz_1e21_V_per_m2": 6.58, "asymmetry": 0.21, "Vzz_axis": "along a", "isotope": "115In", "quadrupole_coupling_size_MHz": 123, "highest_NQR_line_MHz": 20.4}, "Se1": {"Vzz_1e21_V_per_m2": 3.09, "asymmetry": 0.05}, "Se2": {"Vzz_1e21_V_per_m2": -1.23, "asymmetry": 0.21}, "Se3": {"Vzz_1e21_V_per_m2": -2.39, "asymmetry": 0.24}}}, "structure": {"cell": {"a": 4.037, "b": 13.481, "c": 24.135}, "sites": [["Y", "4c", 0, 0.4805, 0.25], ["Y", "8f", 0, 0.0979, 0.6166], ["Y", "8f", 0, 0.1804, 0.1764], ["Y", "8f", 0, 0.3609, 0.5358], ["In", "4c", 0, 0.8059, 0.25], ["Se", "4a", 0, 0, 0], ["Se", "8f", 0, 0.2746, 0.0714], ["Se", "8f", 0, 0.4542, 0.6394]], "relaxed_in": "r²SCAN+rVV10", "starting_structure": "a calculated one from the Alexandria database"}, "ground_state": {"method": "r²SCAN+rVV10", "program": "dft", "energy_above_hull_meV_per_atom": 0, "magnetic_order": "none"}, "notes_on_the_results": {"notes": ["By Löwdin's projections, In's p orbital along the axis of Vzz holds 0.80 electrons, and the two across it 0.98 each on average. These counts move charge from anions to cations, so they compare only between sites with like neighbours, and to about 0.03 electron. In our tests an imbalance of under 0.2 electron followed the gradient poorly.", "At Y1, Y2, Y3, Y4, Se1, Se2 and Se3, a coarser mesh of k-points may change the gradient by up to a quarter, or by 0.04 × 10²¹ V/m² where it is small."]}, "run_times": {"this_property": ["r²SCAN+rVV10 single point with electric field gradients, 2 runs (26 atoms): 26 s (80 k-points) and 86 s (216 k-points) on 16 vCPUs (Intel Xeon).", "r²SCAN+rVV10 single point (26 atoms, 160 k-points): 1.8 min on 16 vCPUs (Intel Xeon).", "Together these used 59 vCPU-minutes."]}}